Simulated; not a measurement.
{"formula": "C7H5F2NO", "space_group": "P2_1", "property": "band gap", "method": {"name": "HSE06, without phonons or spin–orbit coupling, but for the values that name the coupling", "program": "dft", "known_error": "In our tests on crystals of molecules or rare-gas atoms, HSE06's gap was 2 to 4.6 eV narrower than our G₀W₀'s and 3.8 narrower than one measured band gap, though 0.3 above one edge of absorption."}, "notes": ["Coordinates of k are in the reciprocal axes of the conventional cell."], "values": {"band_gap_eV": 4.8, "gap_type": "indirect", "valence_top_at": "zone-boundary point k = (0.5, 0, 0)", "conduction_bottom_at": "Γ", "least_direct_gap_eV": 5.0, "least_direct_gap_at": "Γ", "band_gap_with_spin_orbit_eV": 4.8}, "structure": {"cell": {"a": 4.421, "b": 8.45, "c": 8.301, "beta": 98.02}, "sites": [["C", "2a", 0.0661, 0, 0.2399], ["C", "2a", 0.0965, 0.4495, 0.3696], ["C", "2a", 0.0992, 0.7134, 0.2501], ["C", "2a", 0.1427, 0.164, 0.865], ["C", "2a", 0.1507, 0.9079, 0.7452], ["C", "2a", 0.2146, 0.6006, 0.365], ["C", "2a", 0.272, 0.0155, 0.8637], ["H", "2a", 0.1983, 0.3674, 0.4615], ["H", "2a", 0.2114, 0.105, 0.2364], ["H", "2a", 0.2471, 0.79, 0.7439], ["H", "2a", 0.4604, 0.8788, 0.257], ["H", "2a", 0.4619, 0.9861, 0.9556], ["O", "2a", 0.2118, 0.5094, 0.7633], ["N", "2a", 0.2287, 0.8648, 0.249], ["F", "2a", 0.2493, 0.2651, 0.9849], ["F", "2a", 0.4566, 0.6433, 0.473]], "relaxed_in": "r²SCAN+rVV10", "starting_structure": "a measured one from the Crystallography Open Database"}, "ground_state": {"method": "r²SCAN+rVV10", "program": "dft", "energy_above_hull_meV_per_atom": 311, "band_gap_eV": 3.97, "magnetic_order": "none"}, "notes_on_the_results": {"notes": ["Spin–orbit coupling doesn't change the gap in r²SCAN on this structure, and so is taken not to change HSE06's.", "The remaining notes are on the crystal's structure and ground state.", "Its volume ends 7% smaller and its cell's c ends 7% shorter than in the measured structure from which it began. The calculation leaves out thermal and zero-point expansion."]}, "run_times": {"this_property": ["HSE06 single point with band energies (32 atoms, 20 k-points, bands at 7 k-points): 15 s on 16 vCPUs (AMD EPYC).", "r²SCAN single point (32 atoms, 45 k-points): 13 s on 4 vCPUs (AMD EPYC).", "r²SCAN single point (32 atoms, 144 k-points): 13 s on 16 vCPUs (AMD EPYC).", "r²SCAN single point with band energies, 2 runs (32 atoms, 45 k-points): 10 s (bands at 25 k-points) and 21 s (bands at 92 k-points) on 16 vCPUs (AMD EPYC).", "r²SCAN+SOC single point with band energies (32 atoms, 45 k-points, with a search for the band edges over many further k-points): 58 s on 16 vCPUs (AMD EPYC).", "Together these used 32 vCPU-minutes.", "Of these, the runs added for a study of the band edges with spin–orbit coupling (methods run: r²SCAN, r²SCAN+SOC) used 28 vCPU-minutes.", "A calculation may also rest on runs that weren't added for it."]}}